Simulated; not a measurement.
{"formula": "AgPbBiCl6", "space_group": "P-31c", "property": "orbital make-up of the electronic states", "method": {"name": "r²SCAN+rVV10, with Löwdin's projections of the states", "program": "our DFT code", "known_error": "In our tests on 61 crystals, our DFT code and VASP agreed within 0.05 eV on a centre and 1 point on a share nine times in ten, but another choice of orbitals often changes a share by 10 to 60% of itself, and typically moves a centre by 0.1 eV, or by 0.3 for an early metal's d and 0.7 for a metal's p."}, "notes": ["Our DFT code projects the states on free atoms' orbitals, made orthogonal by Löwdin's method, and our own script averages over energy, so counts and shares are approximate.", "A shell's centre is the mean energy of the middle 80% of its filled states, over all its element's atoms, and its marks are the means around their 10% and 90% points. Its count includes its share of the bonds, so a formally empty shell has one too.", "Energies are from the valence-band top, and states are counted down to −12 eV, or −17 for Pb 6s, Pb 6p, Bi 6s, Bi 6p and Cl 3p. A shell may have gaps between its marks, so its centre is a mean and needn't be a level. Weight in a distant band can pull a mark far out, and the centre too.", "The shares of the highest filled and the lowest empty state are means over any states that are degenerate with them. Those within 0.3 eV can differ, since a flatter band nearby can outweigh that state.", "The rest of the states lies in shells that aren't named, such as most elements' outer s, or in no orbital, as between the atoms. Most metals' empty p shells aren't projected on, so their neighbours' counts and shares take in part of that weight.", "These states are calculated without spin–orbit coupling, which would split Bi 6p and Pb 6p.", "The remaining notes are on the crystal's structure and ground state.", "r²SCAN+rVV10 puts Cu's and Ag's filled d levels too high, so such a compound's gap is typically 1 to 2 eV too narrow, and can close.", "With spin–orbit coupling a gap in r²SCAN+rVV10 is usually too narrow, so it needn't be nearer the real one than the gap without."], "structure": {"cell": {"a": 6.9, "c": 12.506}, "sites": [["Ag", "2c", "1/3", "2/3", 0.25], ["Pb", "2b", 0, 0, 0], ["Bi", "2d", "2/3", "1/3", 0.25], ["Cl", "12i", 0.0011, 0.3504, 0.6268]], "relaxed_in": "r²SCAN+rVV10", "starting_structure": "a calculated one from the Alexandria database"}, "values": {"filled_shells": {"Ag 4d": {"electrons_per_atom": 9.9, "centre_eV": -1.6, "lower_mark_eV": -3.3, "upper_mark_eV": -0.3}, "Pb 6s": {"electrons_per_atom": 2.0, "centre_eV": -6.63, "lower_mark_eV": -8.4, "upper_mark_eV": -1.4}, "Pb 6p": {"electrons_per_atom": 1.2, "centre_eV": null, "lower_mark_eV": null, "upper_mark_eV": -1.7}, "Bi 6s": {"electrons_per_atom": 2.0, "centre_eV": -9.69, "lower_mark_eV": -13.6, "upper_mark_eV": -2.2}, "Bi 6p": {"electrons_per_atom": 1.8, "centre_eV": null, "lower_mark_eV": null, "upper_mark_eV": -3.1}, "Cl 3p": {"electrons_per_atom": 5.5, "centre_eV": -2.62, "lower_mark_eV": -4.2, "upper_mark_eV": -1.1}}, "shares_within_0.3_eV_of_the_valence_band_top_percent": {"Ag 4d": 51, "Cl 3p": 44, "Pb 6s": 2, "Pb 6p": 1, "the rest": 2}, "shares_within_0.3_eV_of_the_conduction_band_bottom_percent": {"Bi 6p": 41, "Pb 6p": 32, "Cl 3p": 13, "the rest": 14}, "shares_of_the_highest_filled_state_percent": {"Cl 3p": 49, "Ag 4d": 44, "Pb 6s": 5, "Bi 6p": 1, "the rest": 1}, "shares_of_the_lowest_empty_state_percent": {"Bi 6p": 43, "Pb 6p": 37, "Cl 3p": 9, "the rest": 11}}, "ground_state": {"method": "r²SCAN+rVV10", "program": "our DFT code", "energy_above_hull_meV_per_atom": 32, "magnetic_order": "none"}, "notes_on_the_results": {"notes": ["Part of Pb 6p lies far down, among the s bands, which pull its lower mark down to −15.0 eV, and can pull its centre too, which comes out at −5.25 eV, so neither is given as a value.", "Part of Bi 6p lies far down, among the s bands, which pull its lower mark down to −14.9 eV, and can pull its centre too, which comes out at −5.48 eV, so neither is given as a value."]}, "run_times": {"this_property": ["Our DFT code, r²SCAN+rVV10 single point with density of states (18 atoms, 75 k-points, 500-point k-mesh for the density of states): 50 s on 16 vCPUs (Intel Xeon)."]}}